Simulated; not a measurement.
{"formula": "LuVO4", "space_group": "I4_1/a", "property": "surface energy and band edges", "of": {"face": "(1 0 1)", "termination": "Lu, with O at 0.08 Å beneath it as cut"}, "method": {"name": "r²SCAN on a slab, with HSE06 for the band edges that are marked so", "program": "dft", "known_error": "In our tests on ten faces, ionisation energies were on average 0.4 eV off in HSE06 and 0.8 in r²SCAN, and up to 1.1 and 1.7 too low (MgO), and seven faces' affinities 0.3 and 0.4 eV off on average, and up to 0.9 and 1.2; the surface energy is untested."}, "notes": ["The cut breaks 20.0 Lu–O (2.30 to 2.34 Å) bonds per nm², for the two new faces together.", "The slab is bare and stoichiometric. A learned potential (PET-OMat) chose its cut and starting positions, from which r²SCAN relaxed it, with its middle held. A reconstruction may have been missed.", "The remaining notes are on the crystal's structure and ground state.", "A real form can lie above another if it is made at high pressure or temperature. DFT can also misrank two forms, as r²SCAN puts rutile above anatase, and hcp Co above bcc.", "In our tests on thirteen oxides of pentavalent V, the gap in r²SCAN was from 13% narrower than the measured one to 30% wider, and more often wider."], "values": {"surface_energy_J_per_m2": 1.14, "ionisation_energy_eV": 6.33, "electron_affinity_eV": 3.38, "ionisation_energy_hse06_eV": 7.05, "electron_affinity_hse06_eV": 2.87, "gap_at_face_eV": 2.94, "tensile_surface_stress_averaged_over_directions_N_per_m": -0.1, "outer_atoms_move_out_from_slab_middle_A": {"Lu": -0.35}}, "structure": {"origin_choice": 2, "cell": {"a": 4.97, "c": 10.992}, "sites": [["Lu", "4a", 0, 0.25, 0.125], ["V", "4b", 0, 0.25, 0.625], ["O", "16f", 0.1502, 0.006, 0.2938]], "relaxed_in": "r²SCAN", "starting_structure": "a calculated one from the Materials Project", "slab": {"atoms": 60, "thickness_A": 22.6, "surface_cell": {"a": 4.97, "b": 6.52, "gamma": 112.4}}}, "ground_state": {"method": "r²SCAN", "program": "dft", "energy_above_hull_meV_per_atom": 21, "magnetic_order": "none"}, "notes_on_the_results": {"notes": ["The remaining notes are on the crystal's structure and ground state.", "The crystal lies 21 meV per atom above another structure of this formula, a measured one (COD 9013518) in space group I4_1/amd."]}, "run_times": {"this_property": ["The learned potential PET-OMat, first guess at the structure, which DFT may not use (12 atoms): 9 s on 4 vCPUs (Intel Xeon).", "The learned potential PET-OMat, screening and relaxations of candidate slabs, 3 runs (at most 128 atoms): from 2.2 min (1 face) to 10 min (12 faces) on 16 vCPUs (AMD EPYC), summing to 15 min.", "r²SCAN relaxation in a fixed cell, 6 runs (cell with vacuum): from 48 s (24 atoms, 16 k-points, 5 steps) to 4.1 min (72 atoms, 9 k-points, 6 steps) on 16 vCPUs (AMD EPYC), summing to 13 min.", "r²SCAN single point, 7 runs: from 6 s (12 atoms, 5×5×5 k-mesh) to 57 s (48 atoms, 4 k-points, cell with vacuum) on 4 vCPUs (AMD EPYC), summing to 2.8 min.", "r²SCAN single point, 5 runs (cell with vacuum): from 20 s (36 atoms, 25 k-points) to 63 s (72 atoms, 12 k-points) on 16 vCPUs (AMD EPYC), summing to 3.6 min.", "r²SCAN single point with band energies, 3 runs (cell with vacuum): from 38 s (36 atoms, 25 k-points, bands at 38 k-points) to 1.9 min (72 atoms, 12 k-points, bands at 20 k-points) on 16 vCPUs (AMD EPYC), summing to 4.4 min.", "r²SCAN single point with band energies (12 atoms, 75 k-points, bands at 1 k-point): 6 s on 4 vCPUs (AMD EPYC).", "HSE06 single point with band energies (12 atoms, 75 k-points, bands at 2 k-points): 52 s on 16 vCPUs (Intel Xeon).", "HSE06 single point, 3 runs (cell with vacuum): from 77 s (24 atoms, 9 k-points) to 10 min (48 atoms, 4 k-points) on 16 vCPUs (AMD EPYC), summing to 18 min.", "Together these used 15 vCPU-hours.", "These runs were for 3 cuts of its faces together."]}}